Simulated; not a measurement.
{"formula": "CsScCl4", "space_group": "Pbcn", "property": "relaxed structure and formation energy", "method": {"name": "r²SCAN+rVV10", "program": "dft"}, "notes": ["A learned potential took the relaxation's first steps, and DFT finished it. No distortion of lower symmetry was looked for, except any that an order of spins or orbitals brings, so the crystal may be unstable against one.", "The hull is built from a list of measured and predicted phases of these elements, in the same method. Most of those were relaxed by a learned potential and then loosely by DFT, which in a few left the potential's cell as it was.", "In our tests the cohesive energies of 22 transition metals missed by 0.4 eV per atom on average, and a compound carries its elements' errors in proportion.", "A label such as Cl1 counts that element's sites, in the structure's order.", "The formation energy is relative to bcc Cs, hcp Sc (ferromagnetic in r²SCAN+rVV10, unlike the real metal; the moments lower that metal by about 40 meV per Sc atom) and Cl₂ molecules.", "Our list of phases has no other structure of this formula, so none was compared.", "The gap of a halide in r²SCAN+rVV10 is typically 25 to 35% too narrow, by our tests."], "values": {"formation_energy_eV_per_atom": -2.477, "energy_above_hull_meV_per_atom": 62, "cohesive_energy_eV_per_atom": 4.18, "band_gap_eV": 4.47, "gap_is_direct": true, "least_direct_gap_eV": 4.47, "density_g_per_cm3": 2.48, "volume_Å3_per_atom": 35.7, "magnetic_order": "none", "dimensions_of_bonding": 3, "is_polar": false, "nearest_neighbours_Å": {"Sc–Cl": 2.4, "Cs–Cl": 3.4}, "neighbours": {"Cs": "6 Cl (2 at 3.40, 2 at 3.45 and 2 at 3.46 Å)", "Sc": "6 Cl (2 at 2.40, 2 at 2.52 and 2 at 2.57 Å) [ScCl₆ octahedron, angles 80 to 102°]", "Cl1": "2 Sc at 2.52 and 2.57 Å (100° apart) and 1 Cs at 3.46 Å", "Cl2": "1 Sc at 2.40 Å and 2 Cs at 3.40 and 3.45 Å"}, "shortest_distances_of_other_pairs_Å": {"Sc–Sc": 3.9}, "lowest_mixture_of_other_formulas": [{"formula": "Cs3Sc2Cl9", "space_group": "R-3c", "share_of_atoms": 0.778, "formation_energy_eV_per_atom": -2.547, "structure_is_from": "the Materials Project"}, {"formula": "ScCl3", "space_group": "R-3", "share_of_atoms": 0.222, "formation_energy_eV_per_atom": -2.51, "structure_is_from": "the Materials Project"}], "energy_above_that_mixture_meV_per_atom": 62}, "structure": {"cell": {"a": 7.825, "b": 17.123, "c": 6.396}, "sites": [["Cs", "4c", 0, 0.1652, 0.25], ["Sc", "4c", 0, 0.435, 0.25], ["Cl", "8d", 0.1745, 0.4553, 0.5762], ["Cl", "8d", 0.2031, 0.3388, 0.1371]], "relaxed_in": "r²SCAN+rVV10", "before_relaxation": {"source": "a guess, made by putting other elements into another crystal's structure, and relaxing or resizing it with learned potentials", "space_group": "Pbcn", "cell": {"a": 7.397, "b": 17.756, "c": 6.583}, "sites": [["Cs", "4c", 0, 0.1745, 0.25], ["Sc", "4c", 0, 0.4395, 0.25], ["Cl", "8d", 0.1842, 0.457, 0.572], ["Cl", "8d", 0.215, 0.345, 0.1463]]}}, "notes_on_the_results": {"notes": ["Through its 6 Cl, Sc shares edges with 2 Sc. That count leaves out Cs.", "No moments survive from a start with parallel spins.", "The band gap is direct, at Γ."], "on_the_method": {"known_error": "On compounds with a large volume per atom in our tests, it missed measured formation enthalpies by 0.06 eV per atom and volumes by 1.7% on average. Its competing phases and elements may have used any of our builds. Put on one zero, their energies agreed within 0.13 meV per atom in nine of ten, but about one magnetic run in fifty ended in another state."}}, "run_times": {"relaxation_and_ground_state": ["The learned potential PET-MAD, first guess at the structure, which DFT may not use (24 atoms): 23 s on 4 vCPUs (AMD EPYC).", "r²SCAN+rVV10 single point (24 atoms, 12 k-points, spin-polarised): 17 s on 16 vCPUs (Intel Xeon).", "r²SCAN+rVV10 relaxation, 2 runs (24 atoms): 13 s (48 k-points, 2 steps) and 26 s (12 k-points, 6 steps) on 16 vCPUs (Intel Xeon).", "r²SCAN+rVV10 single point with band energies, 2 runs (24 atoms, 12 k-points): 10 s (bands at 4 k-points) and 14 s (bands at 22 k-points) on 16 vCPUs (Intel Xeon).", "Together these used 23 vCPU-minutes."]}}